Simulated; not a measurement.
{"step": "CH3CH(CH3)CH3* → CH3CH(CH2)CH3* + H*", "abbreviations": {"CH3CH(CH2)CH3": "isobutyl, C4H9"}, "face": "IrAl(110)", "about": "Part of a network of reactions for the thermal atomic layer deposition of IrAl on itself. The slab was cut from the crystal at rev-vdW-DF2's lattice (a = 3.006 Å), and is 6.5 Å thick, with its lowest 50% of atoms held and Al and Ir outermost. In rev-vdW-DF2 it had the lowest surface energy, by only 1 to 3%, of 8 endings of 5 low-index faces that aren't polar, each in its smallest cell, at chemical potentials midway between those of the film's equilibria with its two neighbouring solids. In rev-vdW-DF2's tests of this slab with Cl, CO and an adatom, a finer k-mesh than the energies' moved an energy of adsorption by up to 0.04 eV (2.2%), a wider cell (where the site was the same) by 0.02 eV (1.0%), and more held layers by 0.08 eV (4.1%), where the percentages are of those energies' mean size.", "method": "Plane-wave PAW DFT in our DFT code. rev-vdW-DF2 made the structures and vibrations, from starts that learned potentials proposed, and r²SCAN+rVV10, optB88-vdW and RPBE are single points on those structures. optB88-vdW is close kin to rev-vdW-DF2, so their agreement shows little, and RPBE has no dispersion, so it binds large fragments too weakly. A star marks what is adsorbed. Each fragment is alone in its cell on a clean face, where a film that grows is crowded and rough. Energies are electronic, with no zero-point energy unless they say so. The slab is Al32Ir32, with its lowest 32 atoms held, in a cell of 1.02 nm² by 25 Å, with a dipole correction. Its k-mesh is 2×2 shifted for structures and 3×3 for energies, which are extrapolated from a Gaussian smearing of 0.2 eV. Each energy had a search for lower electronic states. rev-vdW-DF2's also tested for a magnet, and the other methods have spin only where it found one. Wavenumbers are with the slab held still, so by the reduced mass the stretch of a bond to one of its atoms is too low, by up to about half where that atom is much the lighter. Reactants and products are each at their lowest found, and apart, from runs that aren't among those timed here. Free molecules and solids were relaxed in rev-vdW-DF2 too, in cells and meshes of their own, and each method has one cutoff for them and the slab. Atoms count as bonded within 1.22 times the sum of their covalent radii plus 0.1 Å, and hollows of different stacking aren't told apart.", "search": "The learned potential PET-MAD began 18 scans and 40 guesses with the bonds half made, and refined the lowest, which it also tried at 24 other places. Another learned potential climbed from 32 copies of the lowest tops. DFT tried 3 of the lowest paths, and a lower one may exist. Moves between sites and conformers are taken to be faster than the step. One calculator jumped between all these structures, which is the likely cause of any warning on its trajectory's energy.", "known_errors": ["Against 15 barriers of small molecules on Ru, Rh, Ir and NiAl, derived from measurements (three are those of functionals that match molecular beams, one of them RPBE), the mean absolute error was 0.41 eV (46% of the mean size) in rev-vdW-DF2, 0.50 (55%) in r²SCAN+rVV10, 0.35 (39%) in optB88-vdW and 0.16 (18%) in RPBE. On average rev-vdW-DF2 put the 7 from the gas 0.56 eV (77%) too low, the 5 splittings on the surface 0.29 eV (31%) too low and the 3 recombinations 0.28 eV (22%) too high. In rev-vdW-DF2, 29 differences between them of over 0.2 eV (0.87 on average) were 58% off, and 86% had the right sign. So rev-vdW-DF2 missed our pass mark (0.2 eV and 25%, with differences under 50% off and 85% right in sign). RPBE met it. Trends between faces are barely tested. No measured case had a halogen, a precursor or a large ligand, or was on Mo or a silicide.", "A random 162 steps were searched again on PET-MAD alone, about three times as hard and from another seed. In rev-vdW-DF2 its top was over 0.1 eV lower (about 14% of a typical barrier) in 24, and that much higher in 11. Only 10 of the lower ones were converged saddles that lead to the products, and those were at most 0.5 eV lower.", "As a test of the program alone, VASP made r²SCAN+rVV10 single points on the same structures for 1099 steps of smaller fragments without spin. Its barriers differed from our DFT code's by a mean 0.004 eV (0.6% of their mean size), and by at most 0.03."], "outcome": "The top is a saddle that was converged on DFT's forces, with a negative curvature along its mode. DFT relaxations from its two sides gave the structures before and after it. Those could stop at 0.05 eV/Å, so either may be a shelf and no true minimum.", "top_above_the_reactants_eV": {"rev-vdW-DF2": 0.74, "r²SCAN+rVV10": 0.67, "optB88-vdW": 0.85, "RPBE": 0.82, "range": "0.18 eV, 23% of their mean size (0.18 eV without RPBE)"}, "top_above_the_free_molecule_eV": {"rev-vdW-DF2": 0.25, "r²SCAN+rVV10": 0.1, "optB88-vdW": 0.3, "RPBE": 1.07, "range": "0.97 eV, 226% of their mean size (0.20 eV without RPBE)", "signs": "agree"}, "reaction_energy_eV": {"rev-vdW-DF2": 0.05, "r²SCAN+rVV10": -0.01, "optB88-vdW": 0.15, "RPBE": 0.25, "range": "0.26 eV, 226% of their mean size (0.16 eV without RPBE)", "signs": "too near zero to tell"}, "rates": {"about": "By transition-state theory, at kT/h over the highest in free energy of the top and the two sides, with no tunnelling, diffusion or count of equivalent paths. Where two fragments meet, a constant is per site, and is to be multiplied by both coverages. The adsorbate's atoms vibrate harmonically on a rigid slab, with imaginary modes and those under 50 cm⁻¹ raised to that, which understates the entropy of what is loosely bound.", "°C": [200, 300, 400], "forward": {"rev-vdW-DF2_zero_point_change_to_the_top_eV": -0.08, "rev-vdW-DF2_prefactor_over_the_top_at_300_°C_per_s": "1.6e+12", "log10_rate_constant_per_s": {"rev-vdW-DF2": [5.2, 6.4, 7.3], "r²SCAN+rVV10": [5.8, 7.0, 7.8], "optB88-vdW": [4.0, 5.5, 6.5], "RPBE": [4.2, 5.7, 6.7], "range": [1.8, 1.5, 1.3], "range_without_RPBE": [1.8, 1.5, 1.3]}}, "backward": {"rev-vdW-DF2_zero_point_change_to_the_top_eV": 0.03, "rev-vdW-DF2_prefactor_over_the_top_at_300_°C_per_s": "5.1e+12", "log10_rate_constant_per_s": {"rev-vdW-DF2": [5.1, 6.4, 7.4], "r²SCAN+rVV10": [5.0, 6.4, 7.3], "optB88-vdW": [4.9, 6.3, 7.2], "RPBE": [6.2, 7.3, 8.2], "range": [1.3, 1.0, 1.0], "range_without_RPBE": [0.2, 0.1, 0.2]}}, "from_the_gas": {"about": "Of an ideal gas that is trapped at every collision, and then either leaves or takes this step, on 15 sites a nm².", "collisions_per_site_and_s_at_10_Pa": [11000.0, 9600.0, 8900.0], "log10_chance_per_collision": {"rev-vdW-DF2": [-5.4, -4.9, -4.6], "r²SCAN+rVV10": [-3.8, -3.6, -3.4], "optB88-vdW": [-5.9, -5.3, -4.9], "RPBE": [-14.1, -12.1, -10.7], "range": [10.3, 8.5, 7.3], "range_without_RPBE": [2.1, 1.7, 1.5]}}}, "in_rev-vdW-DF2": {"apart": {"CH3CH(CH3)CH3*": "no bond to the slab", "CH3CH(CH2)CH3*": "C to 1 Ir", "H*": "H to 1 Ir"}, "along_the_path": {"before": {"eV_against_the_top_on_the_structures_mesh": -0.74, "parting_C1–H4_Å": 1.1, "bonded": "no bond to the slab"}, "top": {"eV_against_the_top_on_the_structures_mesh": 0.0, "parting_C1–H4_Å": 1.53, "bonded": "C to 1 Ir; H to 1 Ir"}, "after": {"eV_against_the_top_on_the_structures_mesh": -0.36, "parting_C1–H4_Å": 2.32, "bonded": "C to 1 Ir; H to 1 Ir"}}, "at_the_top": {"bonds_to_the_slab_Å": {"C1–Ir(s)": [2.37], "H4–Ir(s)": [1.63]}, "own_bonds_Å": {"C1–C5": 1.53, "C5–C7": 1.53, "C5–C11": 1.53}, "bader_charge_e": -0.05, "bader_charges_e": {"C1": -0.13, "C5": 0.07, "C7": 0.01, "C11": 0.02}, "work_function_eV": {"clean": 5.22, "with_it": 4.61}, "d_band_centre_of_the_bonded_atoms_when_clean_eV": -1.69, "largest_move_of_a_slab_atom_Å": 0.17, "wavenumbers_cm-1": "764i 31 47 68 126 161 218 222 280 375 397 445 545 772 817 895 921 938 1028 1075 1143 1147 1180 1281 1314 1351 1371 1416 1427 1440 1448 1450 2056 2850 2912 2930 2945 2969 2990 2996 3006 3008", "structure_Å": "C1 0.00 0.00 2.25; H2 0.92 -0.59 2.16; H3 -0.76 -0.66 2.71; H4 -1.07 0.65 1.37; C5 0.27 1.25 3.10; H6 0.84 1.97 2.47; C7 -1.02 1.93 3.56; H8 -1.62 1.24 4.18; H9 -1.66 2.25 2.71; H10 -0.81 2.83 4.15; C11 1.14 0.86 4.30; H12 1.34 1.73 4.93; H13 2.10 0.44 3.97; H14 0.63 0.10 4.92; Ir(s) -0.42 0.25 -0.07"}}, "notes": ["In RPBE the reactant lies above the free molecule at this structure, so that method's rates here mean little.", "No barrier was sought between the gas and its adsorbed state."], "run_times": ["a search for a fragment's poses with the learned potential PET-MAD (78 atoms): 270 s on 16 vCPUs (Intel Xeon).", "a search for a step's saddles with the learned potential PET-MAD (78 atoms): 661 s on 16 vCPUs (AMD EPYC).", "rev-vdW-DF2 search for a saddle and its ends in our DFT code, with the learned potential PET-MAD choosing the steps, 2 runs (78 atoms): 416 to 1,709 s each on 16 vCPUs (Intel Xeon).", "rev-vdW-DF2 relaxation of a slab in our DFT code (64 atoms): 18 s on 16 vCPUs (AMD EPYC).", "rev-vdW-DF2 single point on a slab in our DFT code, with a search for lower electronic states, 3 runs (64 to 78 atoms): 13 to 284 s each on 16 vCPUs (AMD EPYC, Intel Xeon).", "r²SCAN+rVV10 single point on a slab in our DFT code, with a search for lower electronic states, 2 runs (64 to 78 atoms): 79 to 248 s each on 16 vCPUs (AMD EPYC, Intel Xeon).", "optB88-vdW single point on a slab in our DFT code, with a search for lower electronic states, 2 runs (64 to 78 atoms): 30 to 31 s each on 16 vCPUs (AMD EPYC).", "RPBE single point on a slab in our DFT code, with a search for lower electronic states, 2 runs (64 to 78 atoms): 19 to 29 s each on 16 vCPUs (AMD EPYC).", "searches for saddles and their ends with a learned potential, and not DFT (78 atoms): 8 s on one shared H100.", "rev-vdW-DF2 force constants of an adsorbate by finite differences in our DFT code, 3 runs (78 atoms): 274 to 375 s each on 16 vCPUs (AMD EPYC)."]}